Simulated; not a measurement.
{"formula": "CuNi3O6", "space_group": "Cmmm", "property": "magnetic moments under pressure", "method": {"name": "r²SCAN+U (U = 2.4 eV on Ni), from cells of slightly less and more volume with the shape and atoms relaxed, at 0 K", "program": "dft", "known_error": "In our tests of r²SCAN on three strongly magnetic metals, the net moment's fall with pressure was within 12% of the measured one in two of them, but three times too small in YFe₂, and in 29 crystals whose d ln m/d ln V was 1 or more, another meta-GGA found no magnetic order in half, and typically differed by a factor of two in the rest."}, "notes": ["The remaining notes are on the crystal's structure and ground state.", "r²SCAN binds monovalent Cu in oxides too weakly against divalent Cu and the metal, by about 0.1 eV for each Cu atom in our test against measurement. So it makes Cu₂O unstable against CuO and Cu, though the real one is stable.", "r²SCAN+U can choose the wrong magnetic order, or give one to a crystal that really has none."], "caution": "Some of these results are doubtful; see the notes after them.", "structure": {"cell": {"a": 7.229, "b": 9.322, "c": 2.81}, "sites": [["Cu", "2a", 0, 0, 0], ["Ni", "2b", 0.5, 0, 0], ["Ni", "4f", 0.25, 0.25, 0.5], ["O", "4j", 0, 0.1349, 0.5], ["O", "8p", 0.1837, 0.3695, 0]], "relaxed_in": "r²SCAN+U (U = 2.4 eV on Ni)", "starting_structure": "a calculated one from the Open Quantum Materials Database"}, "values": {"log_moment_slope_with_log_volume": 2.44, "hydrostatic_bulk_modulus_GPa": 147}, "ground_state": {"method": "r²SCAN+U", "program": "dft", "energy_above_hull_meV_per_atom": 146, "magnetic_order": "ferrimagnetic"}, "notes_on_the_results": {"notes": ["With 2% less and more volume (steps of 0.02 in ln V), and the shape and atoms relaxed, in the same magnetic order, the pressure changes by +2.91 and −2.97 GPa, which is a bulk modulus of 147 GPa. Each 1% of volume changes a by 0.63%, b by 0.16% and c by 0.21%.", "The integral of the spin density's size, which is 0.33 μB per atom, changes by −4.81% when squeezed and by +4.97% when stretched, so d ln m/d ln V is 2.44. The net moment doesn't change.", "Its elastic constants didn't settle whether the structure is mechanically stable, and these results are for it with its symmetry kept.", "The remaining notes are on the crystal's structure and ground state.", "The crystal comes out as a metal with its U, which suits insulators: a U favours moments, and an order of charges or orbitals that would open a gap can be missed."]}, "run_times": {"this_property": ["r²SCAN+U relaxation in a fixed cell, 8 runs (10 atoms, 882 k-points, spin-polarised): from 17 s (1 step) to 33 s (4 steps) on 16 vCPUs (AMD EPYC), summing to 3.4 min."]}}